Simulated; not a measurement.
{"series": "Ti(Cp)* → Ti(cyclo[CCHCHCHCH])* + H* (Cp is cyclopentadienyl, C5H5), on the clean faces of conductors", "what_changes": "the face", "about": "These values are gathered from the members' own records, and the series may have further members that aren't given here. A pair of members is compared in the methods that have both. The methods disagree on it if two put it in opposite orders, each by more than any stated margin, and it's otherwise too close to tell if one is within that margin. Signs are counted likewise. A percentage is null where the mean size is within the margin. Agreement between methods doesn't show that they're right.", "quantities": [{"quantity": "the reaction's energy, in eV", "methods_and_checks": ["Plane-wave PAW DFT. rev-vdW-DF2 made the structures and vibrations, from starts that learned potentials proposed, and r²SCAN+rVV10, optB88-vdW and RPBE are single points on those structures. optB88-vdW is close kin to rev-vdW-DF2, so their agreement shows little, and RPBE has no dispersion, so it binds large fragments too weakly. A star marks what is adsorbed. Each fragment is alone in its cell on a clean face, where a film that grows is crowded and rough. Energies are electronic, with no zero-point energy unless they say so. Against 9 binding energies of H, O and small molecules on Ru, Rh and Ir, derived from measurements, the mean absolute error was 0.33 eV (29% of the mean size) in rev-vdW-DF2, 0.49 (43%) in r²SCAN+rVV10, 0.33 (29%) in optB88-vdW and 0.29 (25%) in RPBE. In rev-vdW-DF2, all of them were too strong. RPBE's error is mostly that of NH₃ and two alkanes, which it binds too weakly or not at all. In rev-vdW-DF2, 7 differences between them of over 0.2 eV (0.61 on average) were 25% off, and 100% had the right sign. So rev-vdW-DF2 missed our pass mark (0.2 eV and 25%, with differences under 50% off and 85% right in sign). Trends between faces are barely tested. No measured case had a halogen, a precursor or a large ligand, or was on Mo or a compound. In all 26 whole reactions that were checked against tabulated enthalpies (of metal halides, carbonyls and RuO₄), all four methods put the way from the gaseous precursor to the film too far uphill, by a mean 1.6 to 1.9 eV a molecule (47% to 57% of the mean size). Their spread doesn't show this error, and how it's shared among the steps is unknown."], "members": [{"member": "Al₃Ti(110)", "rev-vdW-DF2": 0.64, "r²SCAN+rVV10": 0.74, "optB88-vdW": 0.63, "RPBE": 0.93}, {"member": "C49-TiSi₂(021)", "rev-vdW-DF2": 0.31, "r²SCAN+rVV10": 0.26, "optB88-vdW": 0.38, "RPBE": 0.7}, {"member": "C54-TiSi₂(111)", "rev-vdW-DF2": 0.59, "r²SCAN+rVV10": 0.62, "optB88-vdW": 0.61, "RPBE": 0.75}, {"member": "C54-TiSi₂(131)", "rev-vdW-DF2": 0.33, "r²SCAN+rVV10": 0.51, "optB88-vdW": 0.41, "RPBE": 0.66}, {"member": "TiN(100)", "rev-vdW-DF2": 0.96, "r²SCAN+rVV10": 0.74, "optB88-vdW": 0.89, "RPBE": 1.21}, {"member": "TiSi(210)", "rev-vdW-DF2": 0.2, "r²SCAN+rVV10": 0.4, "optB88-vdW": 0.31, "RPBE": 0.62}, {"member": "Ti₅Si₃(0001)", "note": "Ti(Cp)* has no spin in r²SCAN+rVV10, which would make the slab a stronger magnet. Its energy includes rev-vdW-DF2's change with spin less the clean slab's, of -0.05 eV. Ti(cyclo[CCHCHCHCH])* has no spin in r²SCAN+rVV10, which would make the slab a stronger magnet. Its energy includes rev-vdW-DF2's change with spin less the clean slab's, of -0.02 eV. Ti(cyclo[CCHCHCHCH])* had the program's warning on its electronic state: unconfirmed state. H* has no spin in r²SCAN+rVV10, which would make the slab a stronger magnet. Its energy includes rev-vdW-DF2's change with spin less the clean slab's, of -0.03 eV. H* had the program's warning on its electronic state: changed order, unconfirmed state.", "rev-vdW-DF2": -0.74, "r²SCAN+rVV10": -0.78, "optB88-vdW": -0.58, "RPBE": -0.17}, {"member": "γ-TiAl(110)", "note": "Ti(Cp)* has a moment, but r²SCAN+rVV10 would make the whole slab a magnet. So that method ran without spin, and its energy includes rev-vdW-DF2's change with spin, of -0.03 eV.", "rev-vdW-DF2": 0.28, "r²SCAN+rVV10": 0.26, "optB88-vdW": 0.29, "RPBE": 0.52}], "agreement": {"margin": 0.05, "all methods but RPBE": {"on_each_member's_sign": {"agree": 8, "disagree": 0}, "on_each_pair's_order": {"agree": 21, "disagree": 2, "too_close_to_tell": 5}}, "all methods": {"on_each_member's_sign": {"agree": 8, "disagree": 0}, "on_each_pair's_order": {"agree": 19, "disagree": 2, "too_close_to_tell": 7}}, "r²SCAN+rVV10 against rev-vdW-DF2": {"on_each_member's_sign": {"agree": 8, "disagree": 0}, "on_each_pair's_order": {"agree": 21, "disagree": 2, "too_close_to_tell": 5}, "mean_difference": 0.0225, "mean_absolute_difference_as_percent_of_the_mean_size": 20.7, "mean_absolute_difference_in_changes_between_members_as_percent_of_their_mean_size": 30.3}, "optB88-vdW against rev-vdW-DF2": {"on_each_member's_sign": {"agree": 8, "disagree": 0}, "on_each_pair's_order": {"agree": 23, "disagree": 0, "too_close_to_tell": 5}, "mean_difference": 0.0462, "mean_absolute_difference_as_percent_of_the_mean_size": 13.1, "mean_absolute_difference_in_changes_between_members_as_percent_of_their_mean_size": 16.4}, "RPBE against rev-vdW-DF2": {"on_each_member's_sign": {"agree": 8, "disagree": 0}, "on_each_pair's_order": {"agree": 21, "disagree": 1, "too_close_to_tell": 6}, "mean_difference": 0.331, "mean_absolute_difference_as_percent_of_the_mean_size": 65.4, "mean_absolute_difference_in_changes_between_members_as_percent_of_their_mean_size": 28.1}}}, {"quantity": "the barrier, as the rise from the reactants to the highest of them, the top and the products, in eV", "methods_and_checks": ["Plane-wave PAW DFT. rev-vdW-DF2 made the structures and vibrations, from starts that learned potentials proposed, and r²SCAN+rVV10, optB88-vdW and RPBE are single points on those structures. optB88-vdW is close kin to rev-vdW-DF2, so their agreement shows little, and RPBE has no dispersion, so it binds large fragments too weakly. A star marks what is adsorbed. Each fragment is alone in its cell on a clean face, where a film that grows is crowded and rough. Energies are electronic, with no zero-point energy unless they say so. Against 15 barriers of small molecules on Ru, Rh, Ir and NiAl, derived from measurements (three are those of functionals that match molecular beams, one of them RPBE), the mean absolute error was 0.41 eV (46% of the mean size) in rev-vdW-DF2, 0.50 (55%) in r²SCAN+rVV10, 0.35 (39%) in optB88-vdW and 0.16 (18%) in RPBE. On average rev-vdW-DF2 put the 7 from the gas 0.56 eV (77%) too low, the 5 splittings on the surface 0.29 eV (31%) too low and the 3 recombinations 0.28 eV (22%) too high. In rev-vdW-DF2, 29 differences between them of over 0.2 eV (0.87 on average) were 58% off, and 86% had the right sign. So rev-vdW-DF2 missed our pass mark (0.2 eV and 25%, with differences under 50% off and 85% right in sign). RPBE met it. Trends between faces are barely tested. No measured case had a halogen, a precursor or a large ligand, or was on Mo or a silicide. In all 26 whole reactions that were checked against tabulated enthalpies (of metal halides, carbonyls and RuO₄), all four methods put the way from the gaseous precursor to the film too far uphill, by a mean 1.6 to 1.9 eV a molecule (47% to 57% of the mean size). Their spread doesn't show this error, and how it's shared among the steps is unknown."], "members": [{"member": "Al₃Ti(110)", "rev-vdW-DF2": 1.7, "r²SCAN+rVV10": 1.96, "optB88-vdW": 1.76, "RPBE": 1.9}, {"member": "C49-TiSi₂(021)", "rev-vdW-DF2": 2.03, "r²SCAN+rVV10": 2.1, "optB88-vdW": 2.15, "RPBE": 2.28}, {"member": "C54-TiSi₂(111)", "rev-vdW-DF2": 1.84, "r²SCAN+rVV10": 1.97, "optB88-vdW": 1.94, "RPBE": 2.12}, {"member": "C54-TiSi₂(131)", "rev-vdW-DF2": 0.92, "r²SCAN+rVV10": 1.05, "optB88-vdW": 0.97, "RPBE": 1.04}, {"member": "TiN(100)", "rev-vdW-DF2": 1.42, "r²SCAN+rVV10": 1.43, "optB88-vdW": 1.51, "RPBE": 1.83}, {"member": "TiSi(210)", "rev-vdW-DF2": 1.0, "r²SCAN+rVV10": 1.09, "optB88-vdW": 1.05, "RPBE": 1.11}, {"member": "Ti₅Si₃(0001)", "note": "Ti(Cp)* has no spin in r²SCAN+rVV10, which would make the slab a stronger magnet. Its energy includes rev-vdW-DF2's change with spin less the clean slab's, of -0.05 eV. Ti(cyclo[CCHCHCHCH])* has no spin in r²SCAN+rVV10, which would make the slab a stronger magnet. Its energy includes rev-vdW-DF2's change with spin less the clean slab's, of -0.02 eV. Ti(cyclo[CCHCHCHCH])* had the program's warning on its electronic state: unconfirmed state. H* has no spin in r²SCAN+rVV10, which would make the slab a stronger magnet. Its energy includes rev-vdW-DF2's change with spin less the clean slab's, of -0.03 eV. H* had the program's warning on its electronic state: changed order, unconfirmed state. The top has no spin in r²SCAN+rVV10, which would make the slab a stronger magnet. Its energy includes rev-vdW-DF2's change with spin less the clean slab's, of -0.08 eV.", "rev-vdW-DF2": 0.77, "r²SCAN+rVV10": 0.84, "optB88-vdW": 0.88, "RPBE": 1.09}, {"member": "γ-TiAl(110)", "note": "Ti(Cp)* has a moment, but r²SCAN+rVV10 would make the whole slab a magnet. So that method ran without spin, and its energy includes rev-vdW-DF2's change with spin, of -0.03 eV.", "rev-vdW-DF2": 1.67, "r²SCAN+rVV10": 1.79, "optB88-vdW": 1.8, "RPBE": 2.06}], "agreement": {"margin": 0.05, "all methods but RPBE": {"on_each_member's_sign": {"agree": 8, "disagree": 0}, "on_each_pair's_order": {"agree": 25, "disagree": 0, "too_close_to_tell": 3}}, "all methods": {"on_each_member's_sign": {"agree": 8, "disagree": 0}, "on_each_pair's_order": {"agree": 23, "disagree": 1, "too_close_to_tell": 4}}, "r²SCAN+rVV10 against rev-vdW-DF2": {"on_each_member's_sign": {"agree": 8, "disagree": 0}, "on_each_pair's_order": {"agree": 25, "disagree": 0, "too_close_to_tell": 3}, "mean_difference": 0.11, "mean_absolute_difference_as_percent_of_the_mean_size": 7.8, "mean_absolute_difference_in_changes_between_members_as_percent_of_their_mean_size": 14.3}, "optB88-vdW against rev-vdW-DF2": {"on_each_member's_sign": {"agree": 8, "disagree": 0}, "on_each_pair's_order": {"agree": 27, "disagree": 0, "too_close_to_tell": 1}, "mean_difference": 0.0888, "mean_absolute_difference_as_percent_of_the_mean_size": 6.3, "mean_absolute_difference_in_changes_between_members_as_percent_of_their_mean_size": 6.8}, "RPBE against rev-vdW-DF2": {"on_each_member's_sign": {"agree": 8, "disagree": 0}, "on_each_pair's_order": {"agree": 25, "disagree": 0, "too_close_to_tell": 3}, "mean_difference": 0.26, "mean_absolute_difference_as_percent_of_the_mean_size": 18.3, "mean_absolute_difference_in_changes_between_members_as_percent_of_their_mean_size": 24.4}}}]}